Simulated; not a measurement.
{"title": "an adsorbed NiCl taking Cl from the terrace, and leaving as NiCl₂, on NiAl(110) with 6 Cl on the cell's terrace", "sort": "a metal adatom's uptake of a ligand, and its desorption", "process": "chemical etching, by neutral molecules or atoms in a vacuum, with no ions, light or solvent", "equation": "*NiCl + *Cl → NiCl₂(g)", "notation": "A star marks an atom or group that is bound to the metal, and (g) one molecule in the gas. The adatom is written with every ligand that touches it, whether or not that also touches the terrace.", "surface": "NiAl(110), with one Ni adatom as *NiCl, and 6 further Cl on the terrace in each cell (6.5 per nm²). A learned potential relaxed 240 arrangements, and DFT 3 of the lowest that have just those ligands on the adatom, a further Cl near it and a whole terrace. The lowest that kept those ligands and the terrace in DFT is used, and another form may be lower.", "series": [{"series": "A metal's adatom takes a ligand from the terrace and desorbs (the element that it takes: Cl; the atoms of that element that it already has: 1; its other ligands, which are O atoms: 0; the atoms of that element on the cell's terrace: 6)", "what_changes": "the metal and its face", "here": "Ni on NiAl(110)"}, {"series": "A metal's adatom takes a ligand from the terrace and desorbs (the metal and its face: Ni on NiAl(110); the element that it takes: Cl; the atoms of that element that it already has: 1; its other ligands, which are O atoms: 0)", "what_changes": "the atoms of that element on the cell's terrace", "here": 6}], "method": {"slab": "The slab was cut from the bulk crystal, with 4 atomic layers. The lowest 2 are held at the bulk's places. For this record DFT relaxed all but the 32 held atoms of the slab's 72 (Al₃₂Ni₃₃Cl₇), in a periodic cell of 11.43 by 9.90 Å at 125° (0.92 nm²) that is 22.5 Å high.", "dft": "Plane-wave PAW DFT, with a cutoff of 510 eV (around which the plane waves fade out), a 3×3 mesh of k-points centred on Γ, Gaussian smearing of 0.2 eV and a dipole correction. Each gas is one molecule in a box, at the same cutoff. Structures were converged on r²SCAN+rVV10's own forces, to 0.03 eV/Å unless a doubt says otherwise, by our optimiser, in which a learned potential only chooses the next point. Each energy is then a single point with a search for lower electronic states, magnetic ones included. The values in rev-vdW-DF2 and RPBE are such single points on r²SCAN+rVV10's structures, and not those methods' own minima or saddles. RPBE has no dispersion term, so can put a state that dispersion binds, as it does a large adsorbed molecule, far too high.", "search": "Paths were searched with the potential PET-MAD (PET-MAD-S 1.6, learned from r²SCAN without spin), with D3(BJ) added. From 8 choices of reacting atoms it relaxed 380 poses with the bonds half made, tried to climb from 40 of them to saddles, and drove the bonds from 40 other starts, and found 50 paths, repeats included. The choices were of these sorts: with Cl pulled along the terrace; with Cl pulled off the terrace. 6 of the lowest paths were then tried in DFT. The record gives the lowest, preferring those without side reactions. Each saddle has a negative curvature in DFT, and was followed down on both sides. A lower path, or another reaction altogether, may exist. Beside those counts, a second search from 73 new starts, with another learned potential, offered DFT two further paths. The path that is given came from it. Lastly, a learned potential tried 18 hops, turns and uptakes, in search of a lower route, with any minima that the terrace's symmetry or an exchange of like atoms relates taken as one. That gave none.", "zero_point_terms": "They are harmonic, from the vibrations of 9 atoms at and around the reacting bonds, with all the others held.", "warnings": "The optimiser's points go through the program's interface for dynamics, which can warn of a trajectory's energy whenever the search jumps to an unrelated structure. A real change of electronic state at a given structure shows against its single point, and is then listed as a doubt."}, "known_errors": ["This sort of step hasn't been checked against measurements. In a related check of 14 measured bonds of H, O, Cl and I atoms to metals, r²SCAN+rVV10 overbound by a mean 12% (28% in the four with a halogen), where RPBE erred by 5%.", "In 25 such steps whose site and path were searched again, from other seeds and harder, the barrier moved by a mean 0.09 eV (16%). It fell by 0.1 to 0.2 eV in four, and rose by 0.1 to 0.5 eV in six. ", "Energies are electronic ones, extrapolated to no smearing, with no zero-point, thermal or entropy terms and no spin–orbit coupling. They hold for this slab and coverage, and the slab's size wasn't varied for this case.", "The adatom stands for one that a step edge, an ion or earlier etching has supplied, and the cost of making it isn't included. Real metals often etch through a thicker reacted layer, or as dimers and trimers, which weren't calculated."], "doubts": ["The leaving molecule has an open shell, for which semilocal DFT without spin–orbit coupling is less sure. That bears only on the energies to the gas.", "Some of these results are doubtful; see the notes after them."], "reacting_bonds": {"mechanism_searched": "The adatom binds one more Cl, which may also stay bound to the terrace. The path ends at the adsorbed NiCl₂, if that has a minimum, and the desorption is then given only as an energy.", "bonds_to_form": ["Ni65–Cl68"], "bonds_free_to_break_or_stay": ["Al63–Cl68", "Al61–Cl68", "Ni50–Cl68"]}, "outcome": "One saddle was found on the path. The step's largest rise is from the surface before the step to the products apart. At the path's end the new ligand is on 1 terrace atom.", "values": [{"quantity": "barrier", "definition": "The energy of the saddle less that of the surface before the step.", "eV": {"r²SCAN+rVV10": 0.22, "rev-vdW-DF2": 0.18, "RPBE": 0.1}, "agreement": "The slab's 2 methods with dispersion span 0.04 eV, or 18% of r²SCAN+rVV10's value.", "zero_point_term_to_add_eV": {"r²SCAN+rVV10": -0.01}}, {"quantity": "reverse barrier", "definition": "The energy of the saddle less that of the path's end.", "eV": {"r²SCAN+rVV10": 0.11, "rev-vdW-DF2": 0.11, "RPBE": 0.18}, "agreement": "The slab's 2 methods with dispersion span 0.00 eV, or 0% of r²SCAN+rVV10's value.", "zero_point_term_to_add_eV": {"r²SCAN+rVV10": -0.01}}, {"quantity": "largest rise", "definition": "Each method's own largest rise from one state to a later one, between the reactants and the products, among the states that it calculated. In r²SCAN+rVV10 it's from the surface before the step to the products apart.", "eV": {"r²SCAN+rVV10": 2.73, "rev-vdW-DF2": 3.03, "RPBE": 1.56}, "agreement": "The slab's 2 methods with dispersion span 0.30 eV, or 11% of r²SCAN+rVV10's value.", "zero_point_term_to_add_eV": {"r²SCAN+rVV10": -0.03}}, {"quantity": "reaction energy", "definition": "The energy of the products apart less that of the surface before the step. It's negative where the step releases energy. The surface after is the lowest of 6 relaxed forms.", "eV": {"r²SCAN+rVV10": 2.73, "rev-vdW-DF2": 3.03, "RPBE": 1.48}, "agreement": "The slab's 2 methods with dispersion agree on the sign, and span 0.30 eV, or 11% of r²SCAN+rVV10's value. RPBE, without dispersion, has the same sign as r²SCAN+rVV10.", "zero_point_term_to_add_eV": {"r²SCAN+rVV10": -0.03}}, {"quantity": "reaction energy before anything leaves", "definition": "The energy of the path's end less that of the surface before the step. The path's end may not be the adsorbed product's lowest form.", "eV": {"r²SCAN+rVV10": 0.11, "rev-vdW-DF2": 0.07, "RPBE": -0.08}, "agreement": "The slab's 2 methods with dispersion agree on the sign, and span 0.04 eV, or 36% of r²SCAN+rVV10's value. RPBE, without dispersion, has the opposite sign to r²SCAN+rVV10.", "zero_point_term_to_add_eV": {"r²SCAN+rVV10": 0.0}}, {"quantity": "desorption energy of what leaves", "definition": "The energy of the products apart less that of the path's end. It includes the surface's relaxation afterwards, and no barrier to it was searched for. The path's end may not be the adsorbed product's lowest form.", "eV": {"r²SCAN+rVV10": 2.63, "rev-vdW-DF2": 2.96, "RPBE": 1.56}, "agreement": "The slab's 2 methods with dispersion agree on the sign, and span 0.33 eV, or 13% of r²SCAN+rVV10's value. RPBE, without dispersion, has the same sign as r²SCAN+rVV10.", "zero_point_term_to_add_eV": {"r²SCAN+rVV10": -0.03}}, {"quantity": "reaction energy to the lowest adsorbed product found", "definition": "The energy of the lowest adsorbed product found, less that of the surface before the step. It came from a later check, which compared the minima that DFT had already met with any new ones that a learned potential proposed and DFT relaxed. No path to it is given. In it the adatom is on 4 terrace atoms, and has Cl at 2.19 Å (on 1 terrace atom) and Cl at 2.19 Å (on 1 terrace atom).", "eV": {"r²SCAN+rVV10": -0.54, "rev-vdW-DF2": -0.27, "RPBE": -0.4}, "agreement": "The slab's 2 methods with dispersion agree on the sign, and span 0.27 eV, or 50% of r²SCAN+rVV10's value. RPBE, without dispersion, has the same sign as r²SCAN+rVV10."}, {"quantity": "desorption energy from the lowest adsorbed product found", "definition": "The energy of the products apart less that of this adsorbed product. No barrier to it was searched for.", "eV": {"r²SCAN+rVV10": 3.27, "rev-vdW-DF2": 3.3, "RPBE": 1.88}, "agreement": "The slab's 2 methods with dispersion agree on the sign, and span 0.03 eV, or 1% of r²SCAN+rVV10's value. RPBE, without dispersion, has the same sign as r²SCAN+rVV10."}], "rate_constants": {"about": "log₁₀ of rates in s⁻¹ over one saddle at one site, by harmonic transition-state theory. Each takes its method's energies, and r²SCAN+rVV10's quantum vibrations of the atoms that the zero-point terms cover, with those under 50 cm⁻¹ raised to that. The spread is that of the methods with dispersion. It isn't the whole error, since tunnelling, other paths, anharmonic motion and the other atoms' entropy are left out. None is given where a barrier is too low for the theory, or from a molecule that the method binds by under 3kT. They haven't been checked against measurements, and aren't rates of growth or etching.", "tables": [{"of": "From the surface before the step over the saddle. The products lie above this saddle, so the whole step can be far slower.", "rates": [{"celsius": 25, "log10_per_second": {"r²SCAN+rVV10": 8.8, "rev-vdW-DF2": 9.5, "RPBE": 10.9}, "spread_in_decades": 0.7}, {"celsius": 250, "log10_per_second": {"r²SCAN+rVV10": 10.4, "rev-vdW-DF2": 10.8, "RPBE": 11.6}, "spread_in_decades": 0.4}, {"celsius": 600, "log10_per_second": {"r²SCAN+rVV10": 11.3, "rev-vdW-DF2": 11.5, "RPBE": 12.0}, "spread_in_decades": 0.2}]}, {"of": "Backwards from the path's end over the saddle.", "rates": [{"celsius": 25, "log10_per_second": {"r²SCAN+rVV10": 10.7, "rev-vdW-DF2": 10.7, "RPBE": 9.6}, "spread_in_decades": 0.0}, {"celsius": 250, "log10_per_second": {"r²SCAN+rVV10": 11.5, "rev-vdW-DF2": 11.5, "RPBE": 10.9}, "spread_in_decades": 0.0}, {"celsius": 600, "log10_per_second": {"r²SCAN+rVV10": 11.9, "rev-vdW-DF2": 11.9, "RPBE": 11.6}, "spread_in_decades": 0.0}]}]}, "notes": ["In the surface after the step the other adsorbed Cl atoms are in the lowest arrangement that was relaxed for this record, so the energies to the gas include their rearranging."], "states": {"about": "All of these are r²SCAN+rVV10's, unless a key names another method. An atom's number is its place in the cell, and a bonded neighbour is any atom within about 1.3 times the sum of the covalent radii, which at a saddle can be a mere contact. Energies count from the surface before the step, with any arriving gas far away. An imaginary wavenumber is from DFT's curvature along a direction that the optimiser's model gave, so its size is a lower limit. Atoms' moments are Hirshfeld's. Where a molecule has no bound empty level, its LUMO is a state of its box. A d band's centre is taken from 10 eV below the Fermi level to 5 eV above. The dipole is the whole cell's, and is positive where its positive end is on top.", "in_order": [{"state": "the surface before the step", "is": "a minimum", "energy_eV": 0.0, "lengths_Å": {"Ni65–Cl68": 3.43, "Al63–Cl68": 2.46, "Al61–Cl68": 2.51, "Ni50–Cl68": 2.34}, "bonded_neighbours_Å": {"Ni50": "Cl68 2.34, Al42 2.35, Al48 2.36, Al58 2.48, Al61 2.51, Al64 2.51, Al63 2.61, Ni35 2.63, Ni34 2.71", "Al61": "Ni55 2.43, Ni56 2.48, Ni40 2.50, Ni50 2.51, Ni53 2.52, Ni34 2.52, Cl69 2.49, Cl68 2.51, Al63 2.88, Al59 2.88, Al45 2.95, Al48 2.96", "Al63": "Ni49 2.41, Ni55 2.44, Ni52 2.49, Ni65 2.57, Ni36 2.59, Ni34 2.59, Ni50 2.61, Cl68 2.46, Al57 2.80, Al61 2.88, Al47 2.96, Al42 3.09", "Ni65": "Cl66 2.15, Ni55 2.29, Ni49 2.41, Al62 2.35, Al63 2.57", "Cl68": "Ni50 2.34, Al63 2.46, Al61 2.51"}, "bader_charges_e": {"Ni50": -1.48, "Al61": 2.01, "Al63": 1.91, "Ni65": -0.3, "Cl68": -0.77}, "work_function_eV": 4.94, "d_band_centres_from_the_fermi_level_eV": {"Ni50": -1.95, "Ni65": -1.15}, "dipole_e_Å": 0.04}, {"state": "the path's start", "is": "a minimum", "energy_eV": 0.0, "lengths_Å": {"Ni65–Cl68": 3.44, "Al63–Cl68": 2.46, "Al61–Cl68": 2.52, "Ni50–Cl68": 2.34}}, {"state": "the saddle", "is": "a saddle", "energy_eV": 0.22, "lengths_Å": {"Ni65–Cl68": 2.7, "Al63–Cl68": 2.29, "Al61–Cl68": 2.93, "Ni50–Cl68": 3.06}, "angles_deg": {"Al63–Cl68–Ni65": 61, "Al61–Cl68–Ni65": 83, "Ni50–Cl68–Ni65": 112}, "imaginary_wavenumber_per_cm": 84, "bonded_neighbours_Å": {"Ni50": "Al48 2.34, Al42 2.35, Al61 2.49, Al58 2.52, Al64 2.55, Al63 2.59, Ni35 2.65, Ni34 2.67", "Al61": "Ni55 2.43, Ni56 2.47, Ni40 2.48, Ni50 2.49, Ni34 2.50, Ni53 2.51, Cl69 2.46, Al63 2.86, Al59 2.88, Al45 2.92, Al48 2.95", "Al63": "Cl68 2.29, Ni49 2.42, Ni55 2.46, Ni52 2.47, Ni65 2.57, Ni50 2.59, Ni34 2.62, Ni36 2.62, Al57 2.81, Al61 2.86, Al47 3.02, Al42 3.12", "Ni65": "Cl66 2.19, Ni55 2.27, Ni49 2.45, Al62 2.36, Al63 2.57", "Cl68": "Al63 2.29"}, "bader_charges_e": {"Ni50": -1.6, "Al61": 1.92, "Al63": 1.99, "Ni65": -0.22, "Cl68": -0.76}, "work_function_eV": 5.08, "dipole_e_Å": -0.03}, {"state": "the path's end", "is": "a minimum", "energy_eV": 0.11, "lengths_Å": {"Ni65–Cl68": 2.31, "Al63–Cl68": 2.29, "Al61–Cl68": 3.68, "Ni50–Cl68": 3.82}, "bonded_neighbours_Å": {"Ni50": "Al42 2.34, Al48 2.35, Al61 2.46, Al58 2.55, Al63 2.58, Al64 2.59, Ni35 2.65, Ni34 2.69", "Al61": "Ni55 2.42, Ni40 2.46, Ni50 2.46, Ni56 2.47, Ni34 2.50, Ni53 2.51, Cl69 2.42, Al63 2.86, Al59 2.88, Al45 2.90, Al48 2.91", "Al63": "Cl68 2.29, Ni55 2.44, Ni49 2.45, Ni52 2.47, Ni50 2.58, Ni65 2.60, Ni36 2.74, Ni34 2.77, Al57 2.84, Al61 2.86, Al47 3.17", "Ni65": "Cl66 2.24, Cl68 2.31, Ni55 2.27, Ni49 2.48, Al62 2.35, Al63 2.60", "Cl68": "Al63 2.29, Ni65 2.31"}, "bader_charges_e": {"Ni50": -1.63, "Al61": 1.88, "Al63": 1.97, "Ni65": -0.13, "Cl68": -0.74}, "moments_muB": {"cell": 0.26, "Ni50": 0.0, "Al61": 0.0, "Al63": -0.01, "Ni65": 0.39, "Cl68": 0.0}, "work_function_eV": 5.2, "dipole_e_Å": -0.09}, {"state": "the surface after the step", "is": "a minimum", "bonded_neighbours_Å": {"Ni50": "Al48 2.35, Al42 2.35, Al61 2.44, Al58 2.48, Al63 2.48, Al64 2.49, Ni35 2.71, Ni34 2.77", "Al61": "Ni50 2.44, Ni56 2.47, Ni55 2.48, Ni53 2.52, Ni40 2.52, Ni34 2.55, Cl69 2.51, Al63 2.75, Al59 2.92, Al45 2.94, Al48 2.94", "Al63": "Ni55 2.42, Ni52 2.43, Ni49 2.46, Ni50 2.48, Ni36 2.57, Ni34 2.58, Al61 2.75, Al57 2.84, Al42 2.97, Al47 2.97"}, "bader_charges_e": {"Ni50": -1.86, "Al61": 1.78, "Al63": 1.59}, "work_function_eV": 4.87, "dipole_e_Å": 0.08}, {"state": "the leaving gas", "is": "a molecule of NiCl₂", "lengths_Å": {"Ni65–Cl68": 2.04}, "bonded_neighbours_Å": {"Ni65": "Cl68 2.04, Cl66 2.04", "Cl68": "Ni65 2.04"}, "bader_charges_e": {"Ni65": 0.99, "Cl68": -0.49}, "moments_muB": {"molecule": 2.0, "Ni65": 1.55, "Cl66": 0.22, "Cl68": 0.22}, "homo_lumo_gap_eV": {"r²SCAN+rVV10": 2.19}}]}, "structures": {"about": "Positions in Å of the reacting groups and the atoms that hold them, with the vacuum along +z. The minima and saddles are r²SCAN+rVV10's. The slab is periodic in its plane, so two bonded atoms may be printed a cell apart.", "the path's start": "Ni49 2.89 4.03 11.88; Ni50 0.01 8.09 11.87; Ni55 -0.04 4.08 11.77; Al60 -1.37 2.07 12.37; Al61 -1.42 6.04 12.13; Al62 1.45 2.04 12.09; Al63 1.46 5.95 12.22; Ni65 1.26 3.80 13.63; Cl66 -0.35 2.74 14.59; Cl68 0.05 7.00 13.94", "the saddle": "Ni49 2.86 4.04 11.88; Ni50 -0.01 8.06 11.84; Ni55 -0.03 4.06 11.73; Al60 -1.37 2.06 12.37; Al61 -1.41 6.02 12.10; Al62 1.45 2.04 12.10; Al63 1.44 5.96 12.28; Ni65 1.17 3.80 13.64; Cl66 -0.45 2.65 14.54; Cl68 0.48 6.32 14.32", "the path's end": "Ni49 2.83 4.06 11.87; Ni50 0.01 8.06 11.84; Ni55 0.01 4.12 11.75; Al60 -1.34 2.09 12.33; Al61 -1.41 6.05 12.06; Al62 1.45 2.04 12.06; Al63 1.43 5.99 12.43; Ni65 1.16 3.72 13.68; Cl66 -0.54 2.53 14.50; Cl68 1.16 5.79 14.69"}, "notes_on_the_results": {"doubts": ["The single point of the path's end has a force of 0.13 eV/Å, where the run that made its structure had 0.02. That run had no spin, and the single point has moments."]}, "run_times": ["search for an adatom's site with the learned potential PET-MAD and D3(BJ), 2 runs (72 atoms): 668 to 829 s each on 16 vCPUs (AMD EPYC).", "r²SCAN+rVV10 relaxation, with the learned potential PET-MAD choosing the steps, 15 runs (69 to 72 atoms): 59 to 678 s each on 16 vCPUs (AMD EPYC, AMD EPYC 9755, Intel Xeon).", "r²SCAN+rVV10 single point, with a search for lower electronic states, 18 runs (69 to 72 atoms): 293 to 1,215 s each on 16 vCPUs (AMD EPYC, AMD EPYC 9755, Intel Xeon, Intel Xeon Platinum 8488C).", "r²SCAN+rVV10 relaxations of a molecule in the DFT code, from several shapes and spins (3 atoms): 1,708 s on 8 vCPUs (AMD EPYC).", "starts for a second search with the learned potential PET-MAD and D3(BJ), 2 runs (72 atoms): 239 to 374 s each on 8 vCPUs (AMD EPYC).", "searches for saddles and their ends with a learned potential, and not DFT, 7 runs (72 atoms): 2 to 60 s each on one shared H100.", "single points on a second search's paths with the learned potential PET-MAD and D3(BJ), 2 runs (72 atoms): 65 to 69 s each on 4 vCPUs (AMD EPYC).", "search for the step's paths with the learned potential PET-MAD and D3(BJ), 2 runs (72 atoms): 1,292 to 1,586 s each on 16 vCPUs (AMD EPYC, Intel Xeon).", "r²SCAN+rVV10 search for saddles and their ends in the DFT code, with the learned potential PET-MAD choosing the steps (72 atoms): 1,182 s on 16 vCPUs (AMD EPYC).", "relaxations with the learned potential PET-MAD and D3(BJ) (69 atoms): 445 s on 8 vCPUs (AMD EPYC).", "r²SCAN+rVV10 relaxation of a molecule in the DFT code, with the learned potential PET-MAD choosing the steps, 2 runs (3 atoms): 43 to 156 s each on 8 vCPUs (AMD EPYC, Intel Xeon).", "r²SCAN+rVV10 single point of a molecule in the DFT code, with a search for lower electronic states, 2 runs (3 atoms): 31 to 45 s each on 8 vCPUs (AMD EPYC).", "rev-vdW-DF2 single point of a molecule in the DFT code, with a search for lower electronic states (3 atoms): 25 s on 8 vCPUs (AMD EPYC).", "RPBE single point of a molecule in the DFT code, with a search for lower electronic states (3 atoms): 15 s on 8 vCPUs (AMD EPYC).", "rev-vdW-DF2 single point, with a search for lower electronic states, 2 runs (72 atoms): 207 to 324 s each on 16 vCPUs (AMD EPYC, AMD EPYC 9755).", "RPBE single point, with a search for lower electronic states, 2 runs (72 atoms): 124 to 235 s each on 16 vCPUs (AMD EPYC, AMD EPYC 9755).", "rev-vdW-DF2 single points on 3 structures in the DFT code, with a search for lower electronic states (72 atoms): 343 s on 16 vCPUs (AMD EPYC).", "RPBE single points on 3 structures in the DFT code, with a search for lower electronic states (72 atoms): 322 s on 16 vCPUs (AMD EPYC).", "r²SCAN+rVV10 force constants by finite differences in the DFT code, 4 runs (69 to 72 atoms): 426 to 1,074 s each on 16 vCPUs (AMD EPYC, Intel Xeon).", "r²SCAN+rVV10 force constants by finite differences in the DFT code (3 atoms): 116 s on 8 vCPUs (AMD EPYC).", "relaxations with a learned potential, and not DFT (72 atoms): 1 s on one shared H100."]}